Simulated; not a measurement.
{"formula": "GeS", "space_group": "Pnma", "property": "relaxed structure and ground state", "method": {"name": "r²SCAN+D4", "program": "dft", "in_general": "The crystal is relaxed with density functional theory in a plane-wave PAW code, using r²SCAN+D4, with spin. That is r²SCAN, a meta-GGA functional, with the D4 correction for dispersion forces. DFT starts from a learned potential's guess (PET-MAD or PET-OMat) where that lies near the starting structure, and from the starting structure too where the guess goes far. A few collinear magnetic orders are tried wherever a moment survives, and the relaxation keeps the starting symmetry unless such an order lowers it. All this is at 0 K, for perfectly ordered crystals, without zero-point energy, spin–orbit coupling or a Hubbard U. D4 adds an attraction between pairs of atoms, whose strength goes by their elements, their numbers of neighbours and their estimated charges, and a term for triples. For many elements the pairs' strength can change abruptly with the number of neighbours, which put steps of up to 40 meV per atom in the energies of their measured crystals as we scaled the cells. Such steps turned up with Be, Na, Mg, K, Ca, Cr, Mn, Fe, Co, Ni, Rb, Sr, Tc, Ru, Pd, In, Sn, Cs, Ba, Eu, Re, Os, Tl and Pb, though seldom with some of them. Smaller ones, of up to about 7 meV per atom, also turned up with some of the other elements, most often Mo and W."}, "structure": {"cell": {"a": 10.619, "b": 3.596, "c": 4.454}, "sites": [["Ge", "4c", 0.1253, 0.25, 0.1321], ["S", "4c", 0.347, 0.25, 0.9895]], "relaxed_in": "r²SCAN+D4", "starting_structure": "a measured one from the Crystallography Open Database", "before_relaxation": {"space_group": "Pnma", "cell": {"a": 10.47, "b": 3.641, "c": 4.297}, "sites": [["Ge", "4c", 0.122, 0.25, 0.127], ["S", "4c", 0.3491, 0.25, 0.9989]]}}, "values": {"volume_Å3_per_atom": 21.26, "density_g_per_cm3": 4.09, "formation_energy_eV_per_atom": -0.285, "band_gap_eV": 1.32, "least_direct_gap_eV": 1.32, "magnetic_order": "none"}, "measured": ["Measured at an unlisted temperature: a = 10.470 Å, b = 3.641 Å and c = 4.297 Å (Bissert and Hesse, Acta Crystallographica B 34, 1322, 1978; COD 2107064). The relaxed volume is 3.8% larger. In the measured cell, the relaxed fractional coordinates put every atom within 0.05 Å of its measured place."], "notes_on_the_results": {"notes": ["Relaxed GeS: space group Pnma, 8 atoms in the primitive cell, 21.26 Å³ per atom, 4.09 g/cm³", "Neighbours: Ge has 3 S (2 at 2.42 and 1 at 2.44 Å) [GeS₃ trigonal pyramid]. S has 3 Ge (2 at 2.42 and 1 at 2.44 Å). The shortest Ge–Ge distance is 3.42 Å.", "The strongest bonds, judged by their lengths, form layers, and the shortest contact between those is Ge–S at 3.40 Å.", "Formation energy: −0.285 eV per atom, from Ge (space group Fd-3m) and orthorhombic S₈ (space group Fddd).", "Magnetism: no moments survive from a start with parallel spins.", "Band gap (r²SCAN+D4): 1.32 eV, direct, at Γ."]}, "run_times": {"this_calculation": ["r²SCAN+D4 single point (8 atoms, 60 k-points, spin-polarised): 9 s on 4 vCPUs (Intel Xeon).", "r²SCAN+D4 relaxation (8 atoms, 60 k-points, 10 steps): 26 s on 4 vCPUs (Intel Xeon).", "r²SCAN+D4 relaxation (8 atoms, 240 k-points, 9 steps): 68 s on 16 vCPUs (Intel Xeon).", "r²SCAN+D4 single point with band energies, 3 runs (8 atoms, 60 k-points): from 3 s (bands at 10 k-points) to 12 s (bands at 94 k-points) on 4 vCPUs (Intel Xeon), summing to 19 s.", "Together these used 22 vCPU-minutes."]}}